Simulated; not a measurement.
{"formula": "Ag5(BF4)2F4", "space_group": "P-1", "property": "altermagnetism and spin splitting", "method": {"name": "r²SCAN", "program": "dft", "known_error": "Its classing of a given order agreed with a second analysis for all 137 antiferromagnets in our tests, so it is as sure as the calculated order and structure."}, "notes": ["The remaining notes are on the crystal's structure and ground state.", "r²SCAN can choose the wrong magnetic order, or give one to a crystal that really has none."], "caution": "The crystal's structure or ground state is in some doubt; see the notes after the results.", "values": {"is_altermagnet": false, "largest_spin_moment_within_a_sphere_μB": 0.49}, "structure": {"cell": {"a": 6.664, "b": 6.765, "c": 6.704, "alpha": 64.77, "beta": 68.29, "gamma": 71.3}, "sites": [["Ag", "1a", 0, 0, 0], ["Ag", "2i", 0.0849, 0.3416, 0.3177], ["Ag", "2i", 0.4454, 0.7853, 0.1844], ["B", "2i", 0.388, 0.7419, 0.6865], ["F", "2i", 0.0716, 0.7107, 0.2816], ["F", "2i", 0.2335, 0.8698, 0.5604], ["F", "2i", 0.193, 0.148, 0.0657], ["F", "2i", 0.2972, 0.5678, 0.8736], ["F", "2i", 0.4407, 0.8747, 0.765], ["F", "2i", 0.4206, 0.3482, 0.4526]], "relaxed_in": "r²SCAN", "starting_structure": "a calculated one from the Alexandria database"}, "ground_state": {"method": "r²SCAN", "program": "dft", "energy_above_hull_meV_per_atom": 14, "magnetic_order": "antiferromagnetic"}, "notes_on_the_results": {"notes": ["In the calculated order, spins are opposed in all of the Ag1–Ag1 pairs at 6.66 Å and in all at 6.70 Å. An element's sites are numbered as they come in the structure. The real crystal's pattern can be another.", "It isn't an altermagnet, since a translation takes one spin's atoms to the other's, which makes the two spins' bands the same at every k-point. None of the orders that were searched is one.", "The remaining notes are on the crystal's structure and ground state.", "The crystal's relaxation moved far from the starting structure.", "Without a U, the gap in r²SCAN of a compound with moments on an open d shell can be several times too narrow."]}}